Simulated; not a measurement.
{"formula": "LaRhSe3", "space_group": "Pnma", "property": "Bader charges", "method": {"name": "r²SCAN, with Bader's analysis of the density", "program": "our DFT code", "known_error": "In our tests on over 100 crystals, our DFT code's and VASP's mean charges of an element differed by 0.01 e in the median, and by about 0.3 e at most, in perchlorates, where our DFT code's match a calculation with all the electrons."}, "notes": ["Sites are numbered by element in the order of the structure's list, and are given only where an element's atoms differ by 0.05 e or more.", "A Bader charge is not an oxidation state: in a salt it's usually smaller, and in an alloy it also counts how the atoms share the space.", "Our own script averages the atoms' charges, and gives any maximum of the density on a bond between two like atoms of a non-metal or metalloid to those atoms."], "caution": "The crystal's structure or ground state is in some doubt; see the notes after the results.", "structure": {"cell": {"a": 8.174, "b": 3.999, "c": 13.646}, "sites": [["La", "4c", 0.1051, 0.25, 0.1707], ["Rh", "4c", 0.329, 0.25, 0.951], ["Se", "4c", -0.0003, 0.25, 0.3994], ["Se", "4c", 0.1804, 0.25, 0.7884], ["Se", "4c", 0.3444, 0.25, 0.501]], "relaxed_in": "r²SCAN", "starting_structure": "a calculated one from the Open Quantum Materials Database"}, "values": {"mean_charges_e": {"La": 1.83, "Rh": 0.33, "Se": -0.72}, "charges_of_unlike_sites_e": {"Se1": -0.46, "Se2": -0.98, "Se3": -0.71}, "mean_basin_volumes_Å3": {"La": 20.9, "Rh": 15.8, "Se": 25.0}}, "ground_state": {"method": "r²SCAN", "program": "our DFT code", "energy_above_hull_meV_per_atom": 4, "magnetic_order": "none"}, "notes_on_the_results": {"notes": ["The remaining notes are on the crystal's structure and ground state.", "In r²SCAN, a gap as narrow as this crystal's is often half the real one, or less."]}, "run_times": {"this_property": ["Our DFT code, r²SCAN single point with Bader charges (20 atoms, 84 k-points): 56 s on 4 vCPUs (Intel Xeon)."]}}